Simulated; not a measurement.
{"material": "amorphous Sc₂₉Ti₂₇Zr₂₅La₁₉ oxide", "nominal_atomic_percent": {"La": 6.88, "O": 63.77, "Sc": 10.51, "Ti": 9.78, "Zr": 9.06}, "how_its_cells_were_made": "The learned potential PET-MAD-S 1.6 cooled 6 melts of about 100 atoms (starting temperature 3900 to 4100 K) at 86 to 270 K/ps, with its pressure corrected to DFT's, to 45% of their starting temperature, and then to 300 K in a few ps. VASP, in r²SCAN+rVV10 without spin, then relaxed each glass's atoms and volume at 0 K. Springs kept the hot anions from pairing. So fast a quench leaves more disorder than a real glass has, and the composition may really crystallise or unmix.", "cell": "Number 1 of 6. One cell's values scatter about the glass's.", "atoms_in_the_cell": {"La": 7, "O": 65, "Sc": 11, "Ti": 10, "Zr": 9}, "structure": {"method": "A learned potential's quench, last relaxed in r²SCAN+rVV10 by our DFT code.", "cubic_cell_side_angstrom": 11.083, "positions_angstrom": {"La": [[1.8, 7.44, 2.67], [9.28, 9.5, 4.73], [1.11, 3.71, 4.49], [9.07, 5.59, 3.57], [5.5, 4.85, 9.12], [0.11, 1.02, 6.97], [8.14, 6.93, 7.44]], "O": [[8.41, 8.91, 2.69], [3.75, 5.17, 10.62], [9.81, 2.84, 5.65], [7.83, 5.25, 5.68], [2.18, 10.77, 1.47], [3.41, 1.99, 0.26], [10.2, 3.39, 3.11], [6.52, 4.75, 0.57], [1.85, 2.8, 6.65], [0.5, 9.08, 5.58], [2.25, 7.36, 6.58], [0.06, 9.28, 2.61], [5.79, 7.31, 4.27], [5.57, 6.56, 7.0], [1.79, 5.94, 0.83], [3.01, 8.99, 4.24], [6.31, 0.78, 0.67], [6.29, 4.95, 3.36], [4.13, 1.71, 8.32], [0.53, 3.69, 0.65], [9.73, 10.74, 8.52], [4.04, 4.34, 4.83], [4.75, 11.08, 3.02], [1.98, 8.34, 9.3], [6.23, 2.74, 10.17], [10.79, 3.04, 8.5], [0.92, 5.94, 4.13], [9.66, 7.05, 10.57], [5.87, 10.46, 5.35], [3.01, 8.17, 0.55], [4.15, 9.0, 6.85], [3.82, 10.89, 10.02], [7.3, 2.54, 4.79], [5.72, 8.79, 2.12], [2.14, 3.2, 9.59], [1.01, 5.96, 9.52], [9.52, 7.17, 5.03], [4.1, 5.92, 2.34], [9.23, 1.77, 10.54], [5.89, 3.8, 6.86], [9.23, 4.38, 10.93], [8.28, 4.52, 8.33], [10.34, 7.46, 7.62], [6.32, 11.06, 8.18], [0.31, 5.03, 6.49], [7.9, 6.74, 1.54], [7.71, 0.3, 3.37], [8.05, 9.18, 6.88], [7.07, 6.56, 9.66], [5.28, 2.55, 2.48], [3.33, 4.92, 7.66], [4.52, 1.54, 5.6], [8.07, 2.6, 1.95], [8.28, 1.96, 8.04], [10.62, 0.48, 4.19], [10.57, 6.65, 1.92], [4.23, 7.14, 9.22], [1.85, 1.26, 3.45], [2.89, 3.43, 2.43], [0.1, 9.29, 10.93], [2.36, 10.88, 6.7], [10.65, 0.81, 1.43], [1.23, 0.44, 9.65], [8.82, 0.43, 6.0], [8.58, 9.94, 0.28]], "Sc": [[5.64, 0.88, 9.81], [4.99, 9.19, 4.07], [0.28, 6.94, 5.9], [4.56, 11.03, 6.95], [10.08, 11.03, 10.5], [5.85, 5.43, 5.39], [7.16, 10.25, 1.73], [10.96, 5.57, 0.23], [3.93, 3.12, 6.67], [9.95, 2.72, 1.09], [0.01, 7.85, 9.3]], "Ti": [[4.51, 4.28, 3.09], [2.27, 9.21, 5.94], [2.76, 1.48, 9.61], [8.13, 10.84, 7.54], [9.16, 3.09, 9.23], [2.76, 6.83, 10.4], [0.6, 0.01, 2.67], [7.92, 5.79, 11.01], [6.55, 2.64, 0.98], [3.94, 7.28, 7.46]], "Zr": [[3.38, 1.22, 2.21], [5.93, 6.81, 2.32], [2.23, 9.82, 10.68], [5.96, 1.08, 4.27], [7.95, 3.38, 6.58], [1.35, 4.41, 8.01], [9.68, 8.4, 1.24], [9.08, 1.84, 3.99], [2.49, 3.94, 0.46]]}}, "density": {"method": "The volume that VASP's r²SCAN+rVV10 gave after the learned potential's quench.", "known_error": "It was 4% from the measured density (root mean square) in 45 oxide glasses and dense films.", "g_per_cm3": 4.64}, "thermal_conductivity": {"method": "Calculated by the harmonic theory of Allen and Feldman, in r²SCAN+rVV10 without spin, by our plane-wave PAW DFT code. That relaxed the cell's atoms again at its volume, to 0.003 eV/Å, and found its force constants by perturbation theory, at 500 eV and Γ. They were interpolated to 4×4×4 wavevectors, with the long-ranged forces of the Born charges. A mode's diffusivity sums its couplings to the others by the heat flux, and we gave that sum's delta function a Gaussian's standard deviation of 1.1 meV, which is four spacings of the lower half of the modes. The modes have Bose–Einstein statistics, and the structure is frozen at every temperature. Anharmonicity, the long free paths of sound waves, any electrons' heat and a film's interfaces are left out.", "known_error": "It usually reads low, and it failed its check on films. For about 55 bulk oxide glasses at room temperature, it gave a median 0.8 of the measured value, and 0.65 to 1.1 for eight in ten. About a quarter of those were measured as diffusivities, which we multiplied by our own heat capacities. For 19 oxide and nitride films the median was 0.8 too, but that range was 0.5 to 1.6, and it predicted the changes between one laboratory's films no better than assuming none. In–Zn and In–Ga–Zn oxides read 0.45 to 0.75, and no oxide of Hf or Zr could be checked. Other temperatures are nearly unchecked, and the cold values can be much lower still, as Si₃N₄'s was at 100 K.", "at_300_k_w_per_m_k": 0.878, "along_x_y_and_z_at_300_k_w_per_m_k": [0.822, 0.95, 0.863], "by_temperature_w_per_m_k": {"100 K": 0.416, "150 K": 0.592, "200 K": 0.721, "250 K": 0.813, "300 K": 0.878, "400 K": 0.959, "500 K": 1.0, "600 K": 1.03}}, "dielectric_response": {"method": "Perturbation theory in r²SCAN+rVV10 by our DFT code, on a shifted 2×2×2 mesh, with the ions' part from the harmonic modes at Γ. One soft mode can dominate that part in a cell.", "known_error": "These weren't themselves checked against measurements. In 356 oxide cells both constants were a median 2% above those of a method in VASP, whose static constant erred by about 25% against measured oxides. That one was 1.6 to 1.8 times too high for five of nine films with much La or Zr, and only 0.4 to 0.6 of the four highest measured constants, those of Nb₂O₅, SrTa₂O₆, LaLuO₃ and a bismuth borate.", "electronic_dielectric_constant": 4.37, "static_dielectric_constant": 20.5, "mean_born_charges_e": {"La": 4.31, "O": -2.48, "Sc": 3.79, "Ti": 4.42, "Zr": 4.99}}, "notes_on_the_results": {"remarks": ["2 of the 6 melts showed Bragg peaks at first, and ended amorphous only when cooled again, faster."]}, "run_times": ["r²SCAN+rVV10 relaxation, perturbation theory with a field and Allen–Feldman sums in our DFT code (102 atoms): 472 s on 16 vCPUs (AMD EPYC)."]}